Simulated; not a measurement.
{"formula": "RhPd3", "space_group": "Pm-3m", "property": "plasma frequency and Fermi velocity", "method": {"name": "r²SCAN", "program": "The DFT code and BoltzTraP2 26.3.1", "known_error": "In our tests on 28 metals, its plasma frequencies missed the measured ones by 13% in the median and were mostly too high, most of all in the magnets Fe and FeSn, at 1.7 and 2.6 times the measured."}, "notes": ["BoltzTraP2 interpolated the bands from 330 irreducible k-points. The sums over the Fermi surface are at 300 K, without spin–orbit coupling. The plasma frequency is Drude's, unscreened. All electrons are taken to have one mean free path λ, which isn't calculated. Correlations that make electrons heavier are left out.", "These are the figures of the magnetic order that is given, and can change much with that order.", "The remaining notes are on the crystal's structure and ground state.", "r²SCAN can give a metal moments that are too large, or that the real one lacks, and can choose the wrong order."], "caution": "The crystal's structure or ground state is in some doubt; see the notes after the results.", "structure": {"cell": {"a": 3.894}, "sites": [["Rh", "1a", 0, 0, 0], ["Pd", "3c", 0, 0.5, 0.5]], "relaxed_in": "r²SCAN", "starting_structure": "a calculated one from the Alexandria database"}, "values": {"plasma_frequency_eV": 6.65, "rms_fermi_velocity_1e5_m_per_s": 4.3, "resistivity_times_mean_free_path_1e-16_ohm_m2": 5.92, "spin_polarisation_of_current_percent": 2}, "ground_state": {"method": "r²SCAN", "program": "dft", "energy_above_hull_meV_per_atom": 83, "magnetic_order": "ferromagnetic"}, "notes_on_the_results": {"notes": ["The mean plasma frequency is 4.75 eV for the majority spin and 4.65 eV for the minority spin, which add in squares. In these sums the two spins have 0.29 and 1.06 states per eV and atom, with root-mean-square velocities of 6.66 and 3.39 × 10⁵ m/s. With one relaxation time, the current's spin polarisation is 2%, in favour of the majority spin.", "The remaining notes are on the crystal's structure and ground state.", "Another structure of this formula, one from the Materials Project in space group I4/mmm, lies 25 meV per atom below the crystal.", "The ground state leaves out spin–orbit coupling, which is strong on Rh, and can change or remove the moments, and with them the order and any gap."]}, "run_times": {"this_property": ["r²SCAN single point with band energies, 5 runs (4 atoms, 3,456 k-points, spin-polarised): from 20 s (bands at 60 k-points) to 35 s (bands at 330 k-points) on 4 vCPUs (Intel Xeon), summing to 2.5 min.", "BoltzTraP2, band interpolation and Boltzmann transport, 3 runs (4 atoms, 18 bands): from 30 s (330 irreducible k-points) to 39 s (60 irreducible k-points) on 4 vCPUs (AMD EPYC), summing to 1.7 min.", "Together these used 17 vCPU-minutes."]}}